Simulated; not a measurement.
{"formula": "Rb2AcNpSe4", "space_group": "P2/m", "property": "band gap", "method": {"name": "HSE06, without phonons or spin–orbit coupling", "program": "dft", "known_error": "We have no test on such magnets, and in our tests on four magnetic dioxides of actinides HSE06 missed the measured gap by 0.3 eV on average."}, "notes": ["The least direct gap is taken within one spin.", "Spin–orbit coupling, which is left out, splits a partly filled f shell, and may change this gap markedly.", "Coordinates of k are in the reciprocal axes of the conventional cell.", "The remaining notes are on the crystal's structure and ground state.", "A partly filled 5f shell has several states in r²SCAN, and a calculation can end in one that is up to 0.1 eV per atom above the lowest, with another gap and another ranking of the magnetic orders.", "The ground state's moments on neptunium are the spins alone, without the orbital moments that spin–orbit coupling brings. The real moments on neptunium, and their order, may be quite different, or they may vanish.", "r²SCAN puts the filled 5f levels of neptunium too high and the empty ones too low, so the real gap may be much wider than r²SCAN's.", "r²SCAN+rVV10 can choose the wrong magnetic order, or give one to a crystal that really has none."], "caution": "Some of these results are doubtful; see the notes after them.", "values": {"band_gap_eV": 1.97, "gap_type": "indirect", "valence_top_at": "Γ", "conduction_bottom_at": "zone-boundary point k = (0.5, 0.5, −0.5)", "least_direct_gap_eV": 2.0, "least_direct_gap_at": "Γ", "band_gap_with_spin_orbit_eV": null}, "structure": {"cell": {"a": 7.731, "b": 4.461, "c": 8.296, "beta": 108.05}, "sites": [["Rb", "1a", 0, 0, 0], ["Rb", "1e", 0.5, 0.5, 0], ["Ac", "1f", 0, 0.5, 0.5], ["Np", "1g", 0.5, 0, 0.5], ["Se", "2m", 0.2477, 0, 0.709], ["Se", "2n", 0.2767, 0.5, 0.2975]], "relaxed_in": "r²SCAN+rVV10", "starting_structure": "a calculated one from the Alexandria database"}, "ground_state": {"method": "r²SCAN+rVV10", "program": "dft", "energy_above_hull_meV_per_atom": 9, "band_gap_eV": 0.97, "band_gap_with_spin_orbit_eV": 0.84, "magnetic_order": "ferromagnetic", "kind_of_order_is_decided_in_this_method": false}, "notes_on_the_results": {"notes": ["Both edges belong to the majority spin.", "HSE06's state is the lower of two that were found with the d or f orbitals filled differently, by 1 meV per atom.", "HSE06 with spin–orbit coupling isn't set up here for magnets. The change that the coupling makes in r²SCAN+rVV10 would leave a gap of 1.83 eV, but what it does to this partly filled shell there needn't hold in HSE06.", "The remaining notes are on the crystal's structure and ground state.", "The magnetic order is undecided, since the lowest states are too close to rank with confidence.", "The gap depends on the order: in r²SCAN+rVV10 and on the same k-points, another state, with opposed spins and no net moment, has a gap that is 0.12 eV wider."]}, "run_times": {"this_property": ["HSE06 single point with band energies, 2 runs (8 atoms, 45 k-points, bands at 8 k-points, spin-polarised): 7.0 to 7.5 min each on 32 vCPUs (Intel Xeon).", "PBEsol+U single point, 2 runs (8 atoms, 12 k-points, spin-polarised): 16 s to 1.8 min each on 4 vCPUs (Intel Xeon).", "PBEsol+U search for the lowest filling of the orbitals (8 atoms, 12 k-points, spin-polarised, light settings): 3.6 min on 4 vCPUs (Intel Xeon).", "Together these used 8.1 vCPU-hours."]}}